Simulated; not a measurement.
{"material": "amorphous SiO₂/largely crystalline HfO₂ with an oxide layer of 50% B and 50% In", "family": "dipole layers between amorphous silica and largely crystalline hafnia", "design": {"dopant": "B", "codopant": "In", "share": 50}, "added_cations_1e14_per_cm2": {"B": 3.63, "In": 3.63}, "method": "Learned potentials made this structure. NEP89 quenched the two films, and PET-MAD relaxed them, and then, with every mass set to 25 u, melted the middle of the stack at 5000 K, held it at 3200 K for 4.5 ps, cooled it to 1400 K in 9 ps and then to 100 K, and relaxed it. r²SCAN at 500 eV (PAW, Γ point, dipole correction) then relaxed it for up to 12 steps, towards 0.12 eV/Å. Atoms tagged 0 stayed where the potentials put them, and those tagged 2 moved as one body. The undoped stacks' and crystalline oxides' values were calculated beforehand in the DFT code, with the same PAW files. A threshold shift is the vacuum step of a blank, which is the same stack with a layer of HfO₂, less this stack's.", "check_against_measurements": "This method missed its check: for six elements, differences between mean shifts were 0.32 V off, where 0.25 was allowed and predicting no change gives 0.44. That supports a large change's direction, and not its size. The other quantities are unchecked. No measured shift was compared for B. No measured shift was compared for In.", "limits": "There is no silicon channel, gate metal or fixed charge, and the layer was put at the interface by hand. The potentials have no explicit long-range electrostatics. PET-MAD's energies favour large dipoles more than r²SCAN's do, so it probably exaggerates differences between layers. The slab's free faces can set its gap. The melt's height is fixed by an assumed volume for each oxide, which the added thickness mostly repeats.", "note": "This is one small glass. Its step scatters from glass to glass by 0.6 to 1.2 V, depending on the layer, so only the mean of many is a prediction. A state's shares are as the DFT code divides it among the atoms, and another division would give other shares.", "zero_of_the_shifts": "The blank only adds HfO₂ to HfO₂, which should shift nothing, yet its vacuum step lies 0.26 ± 0.05 V from that of the stack with no layer, for an unknown cause. So the zero of these shifts is unsure by about that much, and those from the blank were mostly more negative than the measured ones. This layer's mean shift is negative from the blank and positive from the stack with no layer, so the calculation doesn't show which way it moves a threshold.", "threshold_shift_of_all_cells_V": {"mean": -0.071, "standard_error": 0.074, "cells": 126, "mean_from_the_stack_with_no_layer": 0.189}, "r2SCAN": {"vacuum_step_hafnia_less_silica_eV": -1.597, "slab_gap_eV": 3.537, "highest_filled_state_shares": {"Si": 0.01, "O": 0.94, "Hf": 0.04, "In": 0.01, "B": 0.01}, "lowest_empty_state_shares": {"Si": 0.03, "O": 0.54, "Hf": 0.04, "In": 0.36, "B": 0.03}, "threshold_shift_V": -0.425, "largest_force_left_eV_per_angstrom": 0.095, "dopants": {"B": {"effective_coordination_number": 2.95, "oxygen_bond_angstrom": 1.375, "share_of_its_oxygens_on_Si": 0.33, "share_of_its_oxygens_on_Hf": 0.33}, "In": {"effective_coordination_number": 4.22, "oxygen_bond_angstrom": 2.091, "share_of_its_oxygens_on_Si": 0.31, "share_of_its_oxygens_on_Hf": 0.38}}, "Si_O_Si_bridges": 44, "oxygens_on_one_Si": 8, "O_O_bonds": 0}, "structure_from_the_learned_potentials": {"cell_angstrom": [10.5, 10.5, 29.0], "elements": "Si O O Si O O Si O O O O O O O O O O O Si Si O Si O O O O Si Si O O Si O O Si Si O Si O Si Si O O O O Si Si O O O O O O O Si Si O O O Si Si Si O O Si O O O Si O O O Si O Hf Hf O Hf O O O Hf O O Hf O O O O O O Hf Hf Hf O O O O Hf O Hf Hf O O Hf Hf O O Hf O Hf Hf O Hf O Hf O Hf O O O O O Hf O O Hf O O O Hf O O O O O O O O O O O Hf O Hf In O B O O In B O O O O In In O O B O O B O", "tags": "11011001011100100110111101100100010001010000011110010010001101101000101011122212211221222112121122221112122112222112111122112212112121122122111211111111111111111111", "positions_angstrom": [[2.893, 9.246, 11.113], [3.055, 6.537, 10.0], [6.627, 9.704, 5.518], [9.777, 1.302, 11.107], [8.556, 6.334, 12.113], [6.718, 4.893, 7.712], [4.509, 2.993, 8.425], [5.871, 2.972, 9.289], [7.6, 8.615, 7.81], [0.327, 1.074, 12.355], [6.065, 5.504, 12.072], [6.998, 9.784, 10.236], [5.556, 5.339, 5.374], [1.045, 4.351, 6.035], [3.965, 9.637, 9.938], [8.348, 3.036, 8.375], [1.243, 9.675, 5.649], [7.656, 4.702, 10.229], [1.981, 5.923, 11.116], [0.204, 8.68, 6.425], [3.418, 8.128, 12.162], [6.86, 0.318, 11.481], [2.749, 0.037, 12.064], [0.652, 6.746, 11.571], [4.457, 6.346, 7.494], [8.27, 1.127, 11.608], [3.336, 6.971, 13.34], [7.862, 9.688, 6.594], [9.864, 2.401, 6.338], [1.372, 4.608, 10.469], [4.021, 10.445, 8.534], [7.293, 3.114, 5.927], [2.915, 6.08, 5.401], [0.96, 3.169, 9.976], [3.371, 5.82, 8.557], [4.822, 3.277, 6.845], [7.117, 3.914, 8.955], [10.152, 0.295, 9.883], [1.555, 5.878, 6.291], [7.313, 5.977, 11.155], [3.652, 4.265, 8.974], [3.831, 10.454, 5.414], [1.917, 5.953, 7.872], [3.85, 1.557, 8.624], [6.113, 4.17, 6.373], [1.914, 1.414, 12.1], [6.966, 7.193, 10.118], [10.471, 5.134, 13.533], [5.61, 1.281, 11.274], [1.891, 1.73, 6.267], [5.171, 9.845, 7.553], [1.992, 2.082, 10.607], [8.015, 0.734, 7.083], [0.844, 2.901, 6.771], [10.047, 6.499, 12.748], [9.223, 9.119, 5.917], [2.683, 10.059, 7.699], [0.941, 3.118, 8.385], [0.083, 9.252, 9.59], [7.688, 8.508, 9.477], [2.395, 0.167, 6.212], [2.802, 5.668, 12.486], [10.043, 7.851, 13.658], [8.362, 2.306, 6.904], [1.449, 8.963, 10.407], [4.749, 7.971, 5.495], [0.517, 7.113, 6.033], [4.431, 6.442, 5.88], [9.245, 8.4, 9.972], [0.293, 8.938, 8.032], [10.002, 2.808, 10.582], [5.069, 9.499, 5.954], [9.915, 9.284, 18.174], [6.28, 2.06, 19.383], [9.143, 0.716, 18.241], [3.741, 9.154, 21.806], [4.859, 7.405, 22.095], [6.224, 0.402, 23.567], [2.006, 8.43, 17.477], [3.74, 5.659, 21.807], [4.856, 0.404, 22.092], [4.627, 9.17, 18.011], [5.2, 4.032, 13.749], [7.522, 9.148, 23.196], [3.741, 2.156, 21.805], [10.256, 7.379, 19.953], [8.992, 5.651, 21.807], [6.268, 2.148, 21.609], [8.666, 0.398, 23.618], [8.158, 2.516, 18.809], [9.149, 7.216, 18.08], [2.274, 9.152, 23.2], [1.112, 5.704, 19.496], [3.417, 3.906, 23.619], [0.19, 5.996, 17.83], [2.567, 0.887, 16.316], [8.666, 3.897, 23.617], [4.856, 3.907, 22.093], [8.671, 7.4, 23.624], [7.519, 2.148, 23.193], [3.686, 0.542, 17.868], [7.409, 7.698, 19.11], [2.718, 2.324, 13.144], [2.271, 2.155, 23.195], [3.663, 7.306, 18.242], [0.975, 3.905, 23.569], [8.993, 9.148, 21.806], [1.058, 9.06, 19.376], [2.32, 7.424, 19.758], [10.11, 7.4, 22.098], [10.106, 3.9, 22.093], [1.022, 9.143, 21.616], [7.522, 5.649, 23.196], [10.335, 0.531, 19.984], [6.088, 9.169, 19.488], [3.423, 7.407, 23.626], [1.312, 2.078, 19.577], [4.976, 7.379, 19.966], [2.485, 7.41, 14.614], [5.31, 1.71, 17.62], [6.27, 9.146, 21.612], [6.229, 7.4, 23.569], [0.662, 1.46, 15.796], [0.326, 3.858, 19.92], [6.225, 3.903, 23.567], [2.271, 5.655, 23.199], [2.322, 0.204, 19.328], [1.018, 2.148, 21.611], [5.571, 3.917, 19.801], [8.546, 3.71, 17.065], [6.269, 5.65, 21.611], [5.025, 0.473, 19.977], [1.019, 5.649, 21.613], [6.881, 3.799, 16.276], [0.477, 1.829, 17.821], [3.417, 0.406, 23.617], [8.991, 2.147, 21.803], [0.122, 10.12, 15.198], [0.98, 7.399, 23.574], [0.976, 0.404, 23.568], [7.382, 0.097, 18.983], [6.327, 5.784, 19.258], [3.56, 3.895, 16.602], [10.107, 0.399, 22.094], [8.781, 9.128, 14.701], [9.62, 4.588, 15.679], [5.358, 5.316, 13.24], [6.73, 10.131, 12.983], [9.333, 7.746, 16.177], [0.926, 8.174, 15.647], [3.175, 3.932, 17.873], [5.591, 1.282, 14.396], [8.084, 5.366, 18.312], [0.501, 3.032, 14.626], [5.208, 6.168, 17.735], [5.164, 2.958, 15.78], [4.692, 2.287, 12.718], [9.07, 1.665, 16.428], [7.139, 10.147, 15.28], [10.371, 4.257, 14.604], [2.827, 5.163, 18.484], [4.796, 6.418, 13.841], [6.467, 0.209, 14.245], [2.994, 2.762, 18.655]]}, "structure_after_r2SCAN": {"cell_angstrom": [10.5, 10.5, 29.0], "elements": "Si O O Si O O Si O O O O O O O O O O O Si Si O Si O O O O Si Si O O Si O O Si Si O Si O Si Si O O O O Si Si O O O O O O O Si Si O O O Si Si Si O O Si O O O Si O O O Si O Hf Hf O Hf O O O Hf O O Hf O O O O O O Hf Hf Hf O O O O Hf O Hf Hf O O Hf Hf O O Hf O Hf Hf O Hf O Hf O Hf O O O O O Hf O O Hf O O O Hf O O O O O O O O O O O Hf O Hf In O B O O In B O O O O In In O O B O O B O", "tags": "11011001011100100110111101100100010001010000011110010010001101101000101011122212211221222112121122221112122112222112111122112212112121122122111211111111111111111111", "positions_angstrom": [[2.923, 9.328, 11.101], [3.085, 6.566, 9.982], [6.627, 9.704, 5.518], [9.815, 1.342, 11.075], [8.528, 6.466, 12.015], [6.718, 4.893, 7.712], [4.509, 2.993, 8.425], [5.866, 2.98, 9.295], [7.6, 8.615, 7.81], [0.378, 1.097, 12.306], [6.023, 5.656, 11.974], [7.032, 9.788, 10.269], [5.556, 5.339, 5.374], [1.045, 4.351, 6.035], [4.011, 9.656, 9.935], [8.348, 3.036, 8.375], [1.243, 9.675, 5.649], [7.653, 4.714, 10.225], [1.962, 6.006, 11.07], [0.204, 8.68, 6.425], [3.443, 8.204, 12.129], [6.919, 0.341, 11.492], [2.832, 0.129, 12.049], [0.636, 6.897, 11.351], [4.457, 6.346, 7.494], [8.327, 1.145, 11.61], [3.324, 7.069, 13.314], [7.862, 9.688, 6.594], [9.864, 2.401, 6.338], [1.384, 4.66, 10.463], [4.021, 10.445, 8.534], [7.293, 3.114, 5.927], [2.915, 6.08, 5.401], [0.977, 3.222, 9.969], [3.371, 5.82, 8.557], [4.822, 3.277, 6.845], [7.117, 3.914, 8.955], [10.158, 0.362, 9.824], [1.555, 5.878, 6.291], [7.303, 6.037, 11.078], [3.652, 4.265, 8.974], [3.831, 10.454, 5.414], [1.917, 5.953, 7.872], [3.85, 1.557, 8.624], [6.113, 4.17, 6.373], [1.951, 1.479, 12.069], [6.967, 7.207, 10.003], [10.532, 5.457, 13.365], [5.663, 1.282, 11.264], [1.891, 1.73, 6.267], [5.171, 9.845, 7.553], [2.026, 2.14, 10.58], [8.015, 0.734, 7.083], [0.844, 2.901, 6.771], [10.032, 6.76, 12.55], [9.223, 9.119, 5.917], [2.683, 10.059, 7.699], [0.941, 3.118, 8.385], [0.096, 9.31, 9.577], [7.709, 8.539, 9.462], [2.395, 0.167, 6.212], [2.717, 5.793, 12.483], [10.028, 8.176, 13.349], [8.362, 2.306, 6.904], [1.479, 9.105, 10.388], [4.749, 7.971, 5.495], [0.517, 7.113, 6.033], [4.431, 6.442, 5.88], [9.261, 8.461, 9.974], [0.293, 8.938, 8.032], [10.025, 2.86, 10.587], [5.069, 9.499, 5.954], [9.899, 9.648, 17.902], [6.283, 2.443, 19.135], [9.11, 1.069, 17.95], [3.754, 9.55, 21.538], [4.871, 7.801, 21.827], [6.236, 0.798, 23.299], [2.0, 8.856, 17.248], [3.752, 6.055, 21.539], [4.869, 0.8, 21.824], [4.628, 9.552, 17.752], [5.18, 4.122, 13.58], [7.535, 9.544, 22.928], [3.754, 2.552, 21.537], [10.25, 7.765, 19.687], [9.004, 6.047, 21.539], [6.28, 2.544, 21.341], [8.679, 0.794, 23.35], [8.161, 2.88, 18.555], [9.132, 7.589, 17.828], [2.286, 9.548, 22.932], [1.108, 6.093, 19.234], [3.43, 4.302, 23.351], [0.177, 6.361, 17.577], [2.552, 1.248, 16.1], [8.679, 4.292, 23.349], [4.869, 4.303, 21.825], [8.684, 7.796, 23.356], [7.531, 2.543, 22.925], [3.667, 0.904, 17.639], [7.388, 8.089, 18.829], [2.724, 2.403, 13.124], [2.283, 2.55, 22.927], [3.65, 7.697, 17.984], [0.987, 4.301, 23.301], [9.006, 9.544, 21.538], [1.045, 9.459, 19.111], [2.313, 7.822, 19.503], [10.123, 7.796, 21.83], [10.119, 4.295, 21.826], [1.034, 9.539, 21.348], [7.534, 6.045, 22.928], [10.315, 0.911, 19.708], [6.08, 9.559, 19.223], [3.435, 7.803, 23.358], [1.273, 2.469, 19.296], [4.966, 7.766, 19.698], [2.51, 7.591, 14.583], [5.293, 2.075, 17.39], [6.282, 9.542, 21.344], [6.242, 7.796, 23.301], [0.643, 1.77, 15.529], [0.298, 4.254, 19.656], [6.237, 4.299, 23.299], [2.283, 6.051, 22.931], [2.303, 0.601, 19.094], [1.03, 2.544, 21.343], [5.57, 4.305, 19.534], [8.547, 4.08, 16.851], [6.281, 6.046, 21.343], [5.011, 0.862, 19.718], [1.032, 6.044, 21.345], [6.88, 4.15, 16.072], [0.448, 2.198, 17.545], [3.43, 0.802, 23.349], [9.003, 2.543, 21.535], [0.115, 10.412, 14.974], [0.992, 7.795, 23.306], [0.988, 0.8, 23.3], [7.368, 0.49, 18.758], [6.307, 6.178, 18.983], [3.553, 4.287, 16.373], [10.12, 0.795, 21.826], [8.771, 9.415, 14.459], [9.659, 4.887, 15.472], [5.331, 5.421, 13.127], [6.83, 10.216, 13.038], [9.341, 8.026, 15.91], [0.915, 8.485, 15.444], [3.162, 4.318, 17.64], [5.614, 1.436, 14.347], [8.065, 5.752, 18.06], [0.491, 3.32, 14.345], [5.194, 6.557, 17.464], [5.151, 3.296, 15.613], [4.69, 2.305, 12.648], [9.067, 2.014, 16.153], [7.203, 10.395, 15.322], [10.397, 4.556, 14.392], [2.82, 5.549, 18.254], [4.776, 6.49, 13.79], [6.509, 0.391, 14.278], [2.966, 3.15, 18.418]]}, "run_times": ["melt and quench of 2 cells with the learned potential PET-MAD, 64 runs (164 atoms): 2,041 to 6,182 s each on 4 vCPUs (AMD EPYC, Intel Xeon).", "r²SCAN relaxation, 128 runs (164 atoms): 115 to 1,090 s each on 16 vCPUs (AMD EPYC, Intel Xeon).", "HSE06 single point, 4 runs (164 atoms): 442 to 849 s each on 16 vCPUs (AMD EPYC, Intel Xeon)."]}